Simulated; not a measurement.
{"formula": "AgMgCrF6", "space_group": "P-31c", "property": "Bader charges", "method": {"name": "r²SCAN+U (U = 1 eV on Cr), with Bader's analysis of the density", "program": "our DFT code", "known_error": "In our tests on over 100 crystals, our DFT code's and VASP's mean charges of an element differed by 0.01 e in the median, and by about 0.3 e at most, in perchlorates, where our DFT code's match a calculation with all the electrons."}, "notes": ["A Bader charge is not an oxidation state: in a salt it's usually smaller, and in an alloy it also counts how the atoms share the space.", "Our own script averages the atoms' charges, and gives any maximum of the density on a bond between two like atoms of a non-metal or metalloid to those atoms.", "The remaining notes are on the crystal's structure and ground state.", "In our tests on five chlorides and bromides, the gap in r²SCAN with a U was up to 1.5 eV too narrow. We have tested no fluoride, whose gap may be several eV too narrow.", "r²SCAN+U can choose the wrong magnetic order, or give one to a crystal that really has none."], "caution": "The crystal's structure or ground state is in some doubt; see the notes after the results.", "structure": {"cell": {"a": 5.214, "c": 10.305}, "sites": [["Ag", "2b", 0, 0, 0], ["Mg", "2c", "1/3", "2/3", 0.25], ["Cr", "2d", "2/3", "1/3", 0.25], ["F", "12i", 0.0106, 0.3743, 0.6487]], "relaxed_in": "r²SCAN+U (U = 1 eV on Cr)", "starting_structure": "a calculated one from the Alexandria database"}, "values": {"mean_charges_e": {"Ag": 0.85, "Mg": 1.79, "Cr": 2.04, "F": -0.78}, "mean_basin_volumes_Å3": {"Ag": 20.2, "Mg": 4.5, "Cr": 7.5, "F": 14.7}}, "ground_state": {"method": "r²SCAN+U", "program": "our DFT code", "energy_above_hull_meV_per_atom": 32, "magnetic_order": "ferromagnetic", "kind_of_order_is_decided_in_this_method": false}, "notes_on_the_results": {"notes": ["The remaining notes are on the crystal's structure and ground state.", "The magnetic order is undecided, since the lowest states are too close to rank with confidence.", "The gap depends on the order: in r²SCAN+U and on the same k-points, another state, with opposed spins and no net moment, has a gap that is 0.12 eV wider."]}, "run_times": {"this_property": ["Our DFT code, r²SCAN+U single point with Bader charges (18 atoms, 196 k-points, spin-polarised): 23 s on 16 vCPUs (AMD EPYC)."]}}